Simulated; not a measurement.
{"formula": "Cs2SrPbCl6", "space_group": "Fm-3m", "property": "orbital make-up of the electronic states", "method": {"name": "r²SCAN+rVV10, with Löwdin's projections of the states", "program": "our DFT code", "known_error": "In our tests on 61 crystals, our DFT code and VASP agreed within 0.05 eV on a centre and 1 point on a share nine times in ten, but another choice of orbitals often changes a share by 10 to 60% of itself, and typically moves a centre by 0.1 eV, or by 0.3 for an early metal's d and 0.7 for a metal's p."}, "notes": ["Our DFT code projects the states on free atoms' orbitals, made orthogonal by Löwdin's method, and our own script averages over energy, so counts and shares are approximate.", "A shell's centre is the mean energy of the middle 80% of its filled states, over all its element's atoms, and its marks are the means around their 10% and 90% points. Its count includes its share of the bonds, so a formally empty shell has one too.", "Energies are from the valence-band top, and states are counted down to −17 eV. A shell may have gaps between its marks, so its centre is a mean and needn't be a level. Weight in a distant band can pull a mark far out, and the centre too.", "The shares of the highest filled and the lowest empty state are means over any states that are degenerate with them. Those within 0.3 eV can differ, since a flatter band nearby can outweigh that state.", "The rest of the states lies in shells that aren't named, such as most elements' outer s, or in no orbital, as between the atoms. Most metals' empty p shells aren't projected on, so their neighbours' counts and shares take in part of that weight.", "The empty d shell of Sr is projected on for the shares, and not for the counts.", "The empty d shell of Cs isn't projected on, so the other atoms' shares take in part of that weight.", "The d shell of Sr is wide enough to take in part of the neighbours' states, so its weight in the filled states can be too high.", "These states are calculated without spin–orbit coupling, which would split Cs 5p and Pb 6p.", "The remaining notes are on the crystal's structure and ground state.", "Without spin–orbit coupling, the gap in r²SCAN+rVV10 of a halide of Tl or Pb is typically about 10% too narrow.", "With spin–orbit coupling a gap in r²SCAN+rVV10 is usually too narrow, so it needn't be nearer the real one than the gap without."], "values": {"filled_shells": {"Cs 5p": {"electrons_per_atom": 6.0, "centre_eV": -7.07, "lower_mark_eV": -7.1, "upper_mark_eV": -7.0}, "Pb 6s": {"electrons_per_atom": 2.0, "centre_eV": -5.5, "lower_mark_eV": -7.9, "upper_mark_eV": -0.2}, "Pb 6p": {"electrons_per_atom": 1.3, "centre_eV": null, "lower_mark_eV": null, "upper_mark_eV": -2.6}, "Cl 3p": {"electrons_per_atom": 5.7, "centre_eV": -1.71, "lower_mark_eV": -2.8, "upper_mark_eV": -1.0}}, "shares_within_0.3_eV_of_the_valence_band_top_percent": {"Cl 3p": 71, "Pb 6s": 23, "Sr 4d": 3, "the rest": 3}, "shares_within_0.3_eV_of_the_conduction_band_bottom_percent": {"Pb 6p": 56, "Cl 3p": 7, "Sr 4d": 6, "the rest": 30}, "shares_of_the_highest_filled_state_percent": {"Cl 3p": 73, "Pb 6s": 24, "the rest": 2}, "shares_of_the_lowest_empty_state_percent": {"Pb 6p": 57, "Sr 4d": 7, "Cl 3p": 5, "the rest": 31}}, "structure": {"cell": {"a": 11.267}, "sites": [["Cs", "8c", 0.25, 0.25, 0.25], ["Sr", "4a", 0, 0, 0], ["Pb", "4b", 0.5, 0.5, 0.5], ["Cl", "24e", 0.2494, 0, 0]], "relaxed_in": "r²SCAN+rVV10", "starting_structure": "a calculated one from the Alexandria database"}, "ground_state": {"method": "r²SCAN+rVV10", "program": "our DFT code", "energy_above_hull_meV_per_atom": 39, "magnetic_order": "none"}, "notes_on_the_results": {"notes": ["Part of Pb 6p lies far down, among the s bands, which pull its lower mark down to −13.9 eV, and can pull its centre too, which comes out at −4.92 eV, so neither is given as a value.", "The highest energy at which Cs 5p holds most of the states is −7.01 eV, and the next band begins 0.15 eV above that."]}, "run_times": {"this_property": ["Our DFT code, r²SCAN+rVV10 single point with density of states, 2 runs (10 atoms, 4×4×4 k-mesh, 9×9×9 k-mesh for the density of states): 12 to 13 s each on 16 vCPUs (Intel Xeon).", "Of these, the runs added for the analysis of the shells (methods run: r²SCAN+rVV10) used 3.2 vCPU-minutes.", "Of these, the runs added for the analysis of the band edges (methods run: r²SCAN+rVV10) used 3.5 vCPU-minutes.", "A calculation may also rest on runs that weren't added for it."]}}